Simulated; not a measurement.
{"formula": "K2O", "space_group": "Fm-3m", "property": "orbital make-up of the electronic states", "method": {"name": "r²SCAN, with Löwdin's projections of the states", "program": "our DFT code", "known_error": "In our tests on 61 crystals, our DFT code and VASP agreed within 0.05 eV on a centre and 1 point on a share nine times in ten, but another choice of orbitals often changes a share by 10 to 60% of itself, and typically moves a centre by 0.1 eV, or by 0.3 for an early metal's d and 0.7 for a metal's p."}, "notes": ["Our DFT code projects the states on free atoms' orbitals, made orthogonal by Löwdin's method, and our own script averages over energy, so counts and shares are approximate.", "A shell's centre is the mean energy of the middle 80% of its filled states, over all its element's atoms, and its marks are the means around their 10% and 90% points. Its count includes its share of the bonds, so a formally empty shell has one too.", "What a shell has below the lowest energy that is counted, as in the 2s bands of N, O and F, is left out, so its count can be short.", "Energies are from the valence-band top, and states are counted down to −12 eV, or −17 for K 3p. A shell may have gaps between its marks, so its centre is a mean and needn't be a level. Weight in a distant band can pull a mark far out, and the centre too.", "The shares of the highest filled and the lowest empty state are means over any states that are degenerate with them. Those within 0.3 eV can differ, since a flatter band nearby can outweigh that state.", "The remaining notes are on the crystal's structure and ground state.", "The gap in r²SCAN is typically 20 to 30% too narrow, by our tests."], "caution": "Some of these results are doubtful; see the notes after them.", "structure": {"cell": {"a": 6.363}, "sites": [["K", "8c", 0.25, 0.25, 0.25], ["O", "4a", 0, 0, 0]], "relaxed_in": "r²SCAN", "starting_structure": "a measured one from the Crystallography Open Database"}, "values": {"filled_shells": {"K 3p": {"electrons_per_atom": 6.0, "centre_eV": -13.38, "lower_mark_eV": -13.9, "upper_mark_eV": -13.0}, "O 2p": {"electrons_per_atom": 5.4, "centre_eV": -0.29, "lower_mark_eV": -0.6, "upper_mark_eV": -0.1}}, "shares_within_0.3_eV_of_the_valence_band_top_percent": {"O 2p": 94, "the rest": 6}, "shares_within_0.3_eV_of_the_conduction_band_bottom_percent": {"O 2p": 4, "the rest": 96}, "shares_of_the_highest_filled_state_percent": {"O 2p": 95, "the rest": 5}, "shares_of_the_lowest_empty_state_percent": {"the rest": 100}}, "ground_state": {"method": "r²SCAN", "program": "our DFT code", "energy_above_hull_meV_per_atom": 0, "magnetic_order": "none"}, "notes_on_the_results": {"notes": ["The highest energy at which K 3p holds most of the states is −12.80 eV, and the next band begins 12.00 eV above that.", "The rest of the states lies in shells that aren't named, such as most elements' outer s, or in no orbital, as between the atoms. At the conduction-band bottom it is so large that the named shells are a poor description. Most metals' empty p shells aren't projected on, so their neighbours' counts and shares take in part of that weight."]}, "run_times": {"this_property": ["Our DFT code, r²SCAN single point with density of states (3 atoms, 7×7×7 k-mesh, 15×15×15 k-mesh for the density of states): 5 s on 4 vCPUs (AMD EPYC)."]}}